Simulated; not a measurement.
{"property": "cleavage", "host": "NiAl3", "host_structure": "cementite-type", "plane": "(0 0 1)", "series": ["The cleavage of cementite-type NiAl3", "The cleavage of cementite-type crystals on (0 0 1)"], "definition": "The work of separation is the energy to part the crystal at a cut, per unit area, and so is the sum of the two new faces' energies. The rigid one moves the two sides apart with no atom relaxed, and the traction is its slope with the opening. The cut is the one with the lowest relaxed work that was found in the plane's own cell, and the lowest work also counts any wider cell that was searched. Griffith's toughness is the stress intensity at which a sharp mode-I crack on this plane releases the lowest work, by anisotropic elasticity in plane strain. It is given as a range over the directions of the crack's front. It leaves out lattice trapping and plastic flow, so a ductile metal's real toughness is far higher. The z axis is the plane's normal, so a slab's upper face is (0 0 1).", "method": "r²SCAN in VASP 6.6.1 (a patched build), on 64 atoms that are 19.0 Å thick, in a cell of 6.58 × 7.30 Å, with about 12.5 Å of vacuum once they're apart. The learned potential PET-MAD ranked 21 cuts of the plane's own cell, and searched the lowest for other forms, in 158 relaxations from shakes and bursts of heat. No wider cell was searched. r²SCAN then relaxed the starts that are listed, and every value and structure here is DFT's. No atom was added or removed, and a reconstruction of a longer period would be missed. Proposed forms in which a layer peels off were left out, since in a metastable crystal they begin another phase. So were clean faces on which the search's heat or hard shakes had put an atom on another element's site, or sunk one metal below another, which takes diffusion. The slab's middle, with 16 of its atoms, was held as in the crystal. The rest was relaxed on 12 k-points, and the energy is on 32 k-points, with Methfessel–Paxton smearing of 0.2 eV and, where its faces differ, a dipole correction. A relaxation had that only if the slab has a gap and its two vacuum levels differ by over 1 eV. The closed cell has the same points in the plane, and its cut was opened by lengthening its third vector, with fewer points along that as it opens, which can move the curve's tail by up to 3% of the work. All values are from plane waves to 600 eV and the PAW datasets Ni_sv_GW and Al. Stresses were corrected for the basis's Pulay stress. Moments, parallel on each face, were tried on any d elements among the atoms that lose bonds. A magnetic state is given if it's over 4 meV lower, so where moments are just setting in, a traction can be too high by a few per cent of the peak. PBEsol, RPBE and r²SCAN+rVV10 repeated the key energies, and the traction at r²SCAN's peak, as single points on its structures, strained to their own lattices, but for r²SCAN+rVV10, which is on r²SCAN's. The other functionals had the starting moments of r²SCAN's magnetic states, and tried no others. Bader's charges are from critic2. Neighbours are listed out to 2.96 Å, or to 1.22 times the nearest one's distance if that is more, and gaps are those on the k-mesh. There is no spin–orbit coupling, zero-point motion or temperature.", "known_errors": "The main method missed its check against published measurements, most of them taken from abstracts or at second hand: Griffith's toughness was off by 64% (1.3 MPa√m) at the median of 12 measured planes of metallic crystals, and too low in 9, as plastic flow adds to the real one, and the order was right in 60% of the pairs whose measurements differ by over 30%. The plane of lowest toughness was one that is seen to cleave most readily in 36 of 47 crystals. In a sample of planes, a finer k-mesh or a thicker slab moved the work by under 1%, but by 3% where a face reconstructs deeply. Single points in a second code, our DFT code, on the same structures gave most works within 2%, and all within about 4%. With dispersion a slab still attracts its images: twice the vacuum raised such functionals' works by up to 0.013 J/m², which is 3% of a layered crystal's. A harder search of the wider cells was then added wherever a wider form competes, except in metallic elements, but such a plane may have a still lower one. The traction is that of the cut of the lowest rigid work, and on the learned potential another cut's peak is over 10% lower in 4% of planes.", "rigid_work_of_separation_J_per_m2": {"r2SCAN": 3.2, "PBEsol": 3.28, "RPBE": 2.64, "r2SCAN+rVV10": 3.57}, "relaxed_work_of_separation_J_per_m2": {"r2SCAN": 2.92, "PBEsol": 3.03, "RPBE": 2.43, "r2SCAN+rVV10": 3.29}, "agreement_on_the_lowest_work": "The methods span 0.86 J/m², or 29% of their mean size.", "peak_traction_GPa": {"r2SCAN": 21.4, "PBEsol": 20.5, "RPBE": 17.9, "r2SCAN+rVV10": 22.0}, "agreement_on_the_traction": "The methods span 4.1 GPa, or 20% of their mean size.", "opening_at_the_peak_r2SCAN_ang": 0.54, "Griffith_toughness_r2SCAN_MPa_sqrt_m": [0.74, 0.76], "stiffness_along_the_normal_r2SCAN_GPa": 201, "cut": {"bonds_broken_in_the_cell": "6 Ni–Al of 2.43 Å, 2 Ni–Al of 2.67 Å, 4 Al–Al of 2.73 Å, 4 Al–Al of 2.77 Å, 4 Al–Al of 2.87 Å", "outermost_atoms": "2 Al on both faces", "gap_between_its_atomic_planes_ang": 1.1, "bonds_broken_per_nm2": 41.6, "rigid_work_per_broken_bond_r2SCAN_eV": 0.48}, "perfect_crystal_r2SCAN": {"space_group": "Pnma (62)", "conventional_cell_to_which_the_indices_refer": {"a_ang": 6.576, "b_ang": 7.302, "c_ang": 4.758}, "atoms": [{"element": "Al", "neighbours_ang": "2 Ni at 2.428, 1 Ni at 2.457, 1 Al at 2.713, 2 Al at 2.726, 1 Al at 2.773, 2 Al at 2.829, 1 Al at 2.866", "bader_charge_e": 1.46}, {"element": "Al", "neighbours_ang": "1 Ni at 2.425, 1 Ni at 2.465, 1 Ni at 2.673, 2 Al at 2.773, 2 Al at 2.834, 2 Al at 2.866", "bader_charge_e": 1.33}, {"element": "Ni", "neighbours_ang": "5 Al at 2.428, 3 Al at 2.460, 1 Al at 2.673", "bader_charge_e": -4.26}]}, "starts_on_the_coarser_mesh_r2SCAN": [{"start": "the rigid cut", "work_J_per_m2": 2.92, "ended": "as the one given"}, {"start": "the rigid cut", "cut": {"bonds_broken_in_the_cell": "5 Ni–Al of 2.43 Å, 1 Ni–Al of 2.46 Å, 3 Ni–Al of 2.67 Å, 4 Al–Al of 2.73 Å, 6 Al–Al of 2.77 Å, 2 Al–Al of 2.83 Å, 2 Al–Al of 2.87 Å", "outermost_atoms": "2 Al on the upper face and 1 Al on the lower", "shape": "the sides interlock by 0.24 Å"}, "work_J_per_m2": 3.08}, {"start": "the rigid cut", "cut": {"bonds_broken_in_the_cell": "6 Ni–Al of 2.43 Å, 2 Ni–Al of 2.46 Å, 2 Ni–Al of 2.67 Å, 2 Al–Al of 2.71 Å, 4 Al–Al of 2.73 Å, 4 Al–Al of 2.77 Å, 4 Al–Al of 2.83 Å", "outermost_atoms": "1 Ni on both faces", "gap_between_its_atomic_planes_ang": 0.53}, "work_J_per_m2": 3.33}, {"start": "the potential's lowest", "cut": {"bonds_broken_in_the_cell": "5 Ni–Al of 2.43 Å, 1 Ni–Al of 2.46 Å, 3 Ni–Al of 2.67 Å, 4 Al–Al of 2.73 Å, 6 Al–Al of 2.77 Å, 2 Al–Al of 2.83 Å, 2 Al–Al of 2.87 Å", "outermost_atoms": "2 Al on the upper face and 1 Al on the lower", "shape": "the sides interlock by 0.24 Å"}, "work_J_per_m2": 3.08}, {"start": "a shake of the best", "work_J_per_m2": 2.92}], "relaxed_slab_r2SCAN": {"work_function_eV": 4.18, "outermost_atoms_of_either_face": [{"element": "Al", "depth_ang": 0.0, "moved_outwards_ang": -0.25, "moved_sideways_ang": 0.07, "neighbours_ang": "1 Ni at 2.385, 1 Ni at 2.460, 1 Al at 2.663, 2 Al at 2.685, 1 Al at 2.824", "bader_charge_e": 0.96}, {"element": "Al", "depth_ang": 0.07, "moved_outwards_ang": -0.07, "moved_sideways_ang": 0.16, "neighbours_ang": "1 Ni at 2.340, 1 Ni at 2.679, 4 Al at 2.767", "bader_charge_e": 0.66}, {"element": "Ni", "depth_ang": 0.34, "moved_outwards_ang": -0.22, "moved_sideways_ang": 0.06, "neighbours_ang": "1 Al at 2.302, 1 Al at 2.360, 2 Al at 2.374, 2 Al at 2.385", "bader_charge_e": -3.22}, {"element": "Ni", "depth_ang": 0.79, "moved_outwards_ang": -0.14, "moved_sideways_ang": 0.01, "neighbours_ang": "1 Al at 2.340, 2 Al at 2.435, 2 Al at 2.460, 2 Al at 2.474, 1 Al at 2.543", "bader_charge_e": -3.6}, {"element": "Al", "depth_ang": 0.82, "moved_outwards_ang": 0.21, "moved_sideways_ang": 0.11, "neighbours_ang": "1 Ni at 2.374, 1 Ni at 2.474, 1 Ni at 2.495, 1 Al at 2.681, 1 Al at 2.732, 1 Al at 2.770, 1 Al at 2.813, 1 Al at 2.923, 1 Al at 2.953", "bader_charge_e": 1.38}], "structure": {"cell_ang": [[6.576, 0.0, 0.0], [0.0, 7.302, 0.0], [0.0, 0.0, 30.4]], "atoms_ang": ["Al -1.153 -0.482 6.498", "Al -1.153 -3.169 6.498", "Al -3.065 -5.476 6.564", "Ni -5.790 -1.825 6.842", "Ni -0.842 -5.476 7.292", "Al -3.486 -1.825 7.352", "Al -5.355 -4.110 7.315", "Al -5.355 -6.842 7.315", "Al -2.176 -6.867 8.779", "Al -2.176 -4.085 8.779", "Al -0.136 -1.825 8.951", "Ni -4.144 -5.476 9.015", "Ni -2.472 -1.825 9.600", "Al -6.464 -5.476 9.649", "Al -4.464 -3.230 9.834", "Al -4.464 -0.421 9.834", "Al -1.133 -0.426 11.072", "Al -1.133 -3.225 11.072", "Al -3.239 -5.476 11.265", "Ni -5.732 -1.825 11.354", "Ni -0.854 -5.476 11.911", "Al -3.385 -1.825 12.057", "Al -5.456 -4.065 12.284", "Al -5.456 -6.888 12.284", "Al -2.166 -6.889 13.386", "Al -2.166 -4.064 13.386", "Al -0.062 -1.825 13.627", "Ni -4.142 -5.476 13.760", "Ni -2.435 -1.825 14.292", "Al -6.515 -5.476 14.424", "Al -4.411 -3.238 14.665", "Al -4.411 -0.413 14.665", "Al -1.123 -0.413 15.765", "Al -1.123 -3.238 15.765", "Al -3.227 -5.476 16.006", "Ni -5.723 -1.825 16.138", "Ni -0.853 -5.476 16.670", "Al -3.350 -1.825 16.803", "Al -5.454 -4.064 17.044", "Al -5.454 -6.889 17.044", "Al -2.168 -6.888 18.146", "Al -2.168 -4.065 18.146", "Al -0.097 -1.825 18.373", "Ni -4.142 -5.476 18.519", "Ni -2.443 -1.825 19.076", "Al -6.527 -5.476 19.165", "Al -4.421 -3.225 19.358", "Al -4.421 -0.426 19.358", "Al -1.176 -0.421 20.596", "Al -1.176 -3.230 20.596", "Al -3.176 -5.476 20.781", "Ni -5.760 -1.825 20.830", "Ni -0.856 -5.476 21.415", "Al -3.424 -1.825 21.479", "Al -5.465 -4.085 21.651", "Al -5.465 -6.867 21.651", "Al -2.067 -6.842 23.115", "Al -2.067 -4.110 23.115", "Al -0.197 -1.825 23.078", "Ni -4.130 -5.476 23.138", "Ni -2.501 -1.825 23.588", "Al -6.354 -5.476 23.866", "Al -4.441 -3.169 23.932", "Al -4.441 -0.482 23.932"]}}, "run_times": ["r²SCAN relaxation of the crystal, in VASP (16 atoms): 3,705 s on 32 vCPUs (AMD EPYC).", "a search of cuts and their faces on the learned potential PET-MAD (64 atoms): 861 s on 16 vCPUs (AMD EPYC).", "r²SCAN relaxation of a slab, in VASP, 10 runs (64 atoms): 2,852 to 7,781 s each on 32 vCPUs (AMD EPYC).", "r²SCAN trial of moments, in VASP (64 atoms): 2,831 s on 32 vCPUs (AMD EPYC).", "r²SCAN relaxation of a slab, from a shake, in VASP (64 atoms): 5,550 s on 32 vCPUs (AMD EPYC).", "r²SCAN single point of a slab, in VASP, 5 runs (64 atoms): 981 to 7,642 s each on 32 vCPUs (AMD EPYC, Intel Xeon).", "r²SCAN single point of the closed cell, in VASP (64 atoms): 2,444 s on 32 vCPUs (AMD EPYC).", "r²SCAN single point of a partly opened cut, in VASP, 11 runs (64 atoms): 1,816 to 3,880 s each on 32 vCPUs (AMD EPYC, Intel Xeon).", "PBEsol relaxation of the crystal, in VASP (16 atoms): 591 s on 32 vCPUs (AMD EPYC).", "PBEsol single point of the closed cell, in VASP (64 atoms): 1,396 s on 32 vCPUs (Intel Xeon).", "PBEsol single point of a slab, in VASP, 2 runs (64 atoms): 1,924 to 2,331 s each on 32 vCPUs (AMD EPYC).", "PBEsol single point of a partly opened cut, in VASP (64 atoms): 1,896 s on 32 vCPUs (AMD EPYC).", "RPBE relaxation of the crystal, in VASP (16 atoms): 1,046 s on 32 vCPUs (AMD EPYC).", "RPBE single point of the closed cell, in VASP (64 atoms): 1,802 s on 32 vCPUs (AMD EPYC).", "RPBE single point of a slab, in VASP, 2 runs (64 atoms): 2,692 to 3,121 s each on 32 vCPUs (AMD EPYC).", "RPBE single point of a partly opened cut, in VASP (64 atoms): 1,479 s on 32 vCPUs (AMD EPYC).", "r²SCAN+rVV10 single point of the closed cell, in VASP (64 atoms): 2,507 s on 32 vCPUs (AMD EPYC).", "r²SCAN+rVV10 single point of a slab, in VASP, 2 runs (64 atoms): 3,098 to 3,554 s each on 32 vCPUs (AMD EPYC).", "r²SCAN+rVV10 single point of a partly opened cut, in VASP (64 atoms): 3,718 s on 32 vCPUs (AMD EPYC).", "r²SCAN phonons and stiffness of the unstrained crystal, in VASP (16 atoms): 7,129 s on 32 vCPUs (AMD EPYC)."]}